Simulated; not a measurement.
{"material": "amorphous Al₄₈Li₃₅Si₁₇ oxide", "family": "silicate glasses and oxynitrides", "design": {"base": "Al", "second": "Li", "second_percent": 35, "third": "Si", "third_percent": 17, "fourth": null, "fourth_percent": 0, "nitrogen": 0}, "nominal_atomic_percent": {"Al": 21.48, "Li": 15.66, "O": 55.26, "Si": 7.61}, "method": "One cell of this glass, which learned potentials quenched from the melt and DFT then relaxed. One cell's values scatter about the glass's. Springs kept the hot anions from pairing. So fast a quench leaves more disorder than a real glass has, and the composition may really crystallise or unmix. VASP then calculated the cells in r²SCAN+rVV10 at one k-point, without spin. A cell counts as relaxed if no force is over 0.15 eV/Å. A learned potential proposes how the ions follow a strain or a field, and directions in which it slides are pinned. That can leave one cell's modulus a fifth too high. The moduli are Voigt's averages, an upper bound. Neighbours are counted within 1.32 times the cation's usual distance to its three nearest anions, and their means are over the cations. The mean bond length averages each kind of bond's median. The formation energy is from the elements' crystals and molecules, whose runs had their own cutoff and k-meshes, with no correction. The electrons' responses are plain r²SCAN's. The spectrum is of independent electrons on a finer mesh, with the empty bands raised by HSE06's shift. Tauc's line is fitted where α is 30,000 to 200,000 per cm, and no gap is given where it ends well below the cells' lowest transitions. The index is at 633 nm, from ε∞ in a finite field, with that spectrum's dispersion.", "check_against_measurements": {"summary": "Against measurements on dense films and bulk glasses of oxides and oxynitrides, this method's mean error, and its root-mean-square error in a change, were: density 1% low and 5% (45 cases); Young's modulus 18% low and 21% (29 cases); index 1% high and 3% (34 cases); dielectric constant κ 3% low and 37% (76 cases); Tauc gap 13% low and 23% (31 cases, and 1 with no value). Over amorphous materials of all sorts, they were 1% high and 2% for 50 bond lengths, and 1% high and 13% for 53 coordination numbers. No formation energy or thermal conductivity was compared.", "properties": {"density": {"bar": "met", "least_change_taken_as_resolved": "12%"}, "Young's modulus": {"bar": "missed, with an error in a change of 21% (23% among films), against a bar of 11% and 64% for predicting no change", "least_change_taken_as_resolved": "26%"}, "refractive index": {"bar": "missed, with an error in a change of 4.1% among films, against a bar of 3.5% and 19% for predicting no change", "least_change_taken_as_resolved": "7%"}, "dielectric constant κ": {"bar": "missed, with an error in a change of 37% (45% among films), against a bar of 15% and 90% for predicting no change", "least_change_taken_as_resolved": "57%"}, "Tauc gap": {"bar": "missed, with an error in a change of 23%, against a bar of 9% and 39% for predicting no change", "least_change_taken_as_resolved": "26%"}, "mean bond length": {"bar": "missed, with an error in a change of 2.7% among films, against a bar of 2% and 22% for predicting no change", "least_change_taken_as_resolved": "4%"}, "mean coordination number": {"bar": "missed, with an error in a change of 13% (15% among films), against a bar of 10% and 69% for predicting no change", "least_change_taken_as_resolved": "17%"}}}, "atoms_in_the_cell": {"Al": 22, "Li": 16, "O": 57, "Si": 8}, "density_g_per_cm3": 2.557, "youngs_modulus_gpa": 96.687, "mean_coordination": 4.0, "mean_bond_length_angstrom": 1.824, "formation_energy_ev_per_atom": -2.964, "static_dielectric_constant": 6.882, "refractive_index": 1.584, "tauc_gap_ev": 5.934, "bulk_modulus_gpa": 69.771, "shear_modulus_gpa": 38.095, "electronic_dielectric_constant": 2.473, "hse06_gap_between_levels_at_gamma_ev": 5.229, "failures": [], "structure_from_the_learned_potential": {"cubic_cell_side_angstrom": 10.612, "positions_angstrom": {"Al": [[4.692, 4.781, 5.267], [8.808, 2.539, 0.341], [8.544, 6.226, 3.103], [0.338, 1.978, 8.852], [10.089, 6.297, 0.328], [10.31, 0.551, 4.0], [3.12, 2.38, 9.699], [1.207, 8.501, 5.233], [7.241, 5.076, 0.547], [6.085, 8.804, 10.395], [0.184, 9.074, 9.72], [5.162, 3.736, 8.011], [3.203, 6.743, 6.94], [2.091, 3.914, 6.995], [6.869, 2.896, 5.913], [6.791, 8.799, 7.398], [2.339, 1.17, 1.849], [0.735, 3.656, 0.58], [3.473, 7.427, 3.894], [10.321, 3.671, 3.357], [2.689, 3.163, 4.019], [5.497, 6.708, 1.733]], "Li": [[0.442, 8.101, 2.368], [6.27, 2.376, 10.131], [8.185, 5.037, 5.535], [2.647, 0.931, 5.327], [1.597, 6.277, 9.273], [7.653, 10.301, 1.64], [4.928, 9.686, 2.374], [2.942, 9.681, 7.481], [5.008, 2.024, 3.29], [2.239, 5.555, 2.156], [9.733, 10.152, 6.885], [0.175, 5.875, 6.829], [8.765, 6.966, 8.755], [5.149, 0.767, 7.584], [7.036, 3.973, 3.463], [8.273, 4.6, 8.034]], "O": [[0.568, 0.815, 10.227], [2.423, 8.26, 6.472], [4.279, 3.852, 3.864], [4.603, 3.227, 9.576], [2.285, 2.758, 5.647], [3.083, 1.573, 3.321], [6.204, 0.425, 2.607], [10.35, 1.492, 7.252], [9.732, 6.79, 1.972], [8.976, 4.663, 3.807], [6.929, 2.116, 4.356], [4.007, 0.021, 6.195], [0.642, 0.708, 2.383], [1.911, 5.667, 7.484], [8.071, 1.679, 9.47], [1.413, 4.067, 3.19], [5.377, 8.411, 6.518], [10.523, 9.311, 0.875], [1.023, 5.363, 0.422], [1.887, 2.857, 8.528], [10.496, 7.362, 9.582], [8.155, 7.106, 4.543], [7.364, 9.939, 10.489], [6.993, 5.774, 2.216], [10.011, 3.263, 1.677], [6.347, 5.033, 8.371], [5.697, 5.97, 0.042], [8.644, 0.09, 3.769], [5.94, 2.397, 7.256], [10.505, 7.482, 5.726], [6.408, 10.286, 5.141], [5.984, 8.321, 1.438], [10.179, 3.191, 9.865], [0.587, 10.162, 5.091], [9.0, 0.944, 1.15], [9.451, 9.958, 8.871], [8.586, 5.662, 10.254], [7.303, 3.379, 0.733], [6.632, 7.703, 8.942], [8.768, 6.12, 6.992], [3.491, 0.739, 9.233], [1.916, 9.257, 9.367], [3.027, 10.403, 1.049], [1.785, 7.848, 3.7], [6.879, 10.4, 8.068], [10.215, 2.267, 4.606], [4.483, 9.091, 9.875], [3.979, 4.289, 6.858], [0.275, 4.01, 6.591], [3.967, 6.526, 2.472], [4.38, 8.931, 4.069], [3.856, 6.344, 5.28], [8.368, 8.672, 6.694], [4.207, 6.656, 8.422], [2.23, 2.585, 0.676], [6.408, 4.516, 5.37], [8.494, 3.204, 6.464]], "Si": [[8.008, 0.093, 9.211], [4.952, 9.57, 5.449], [8.92, 7.356, 5.942], [7.083, 0.538, 3.941], [10.021, 2.731, 6.233], [3.184, 9.996, 10.088], [10.436, 0.297, 0.98], [5.637, 6.336, 9.012]]}}, "structure_relaxed_by_dft": {"cubic_cell_side_angstrom": 10.614, "positions_angstrom": {"Al": [[4.691, 4.779, 5.277], [8.809, 2.543, 0.345], [8.538, 6.224, 3.101], [0.34, 1.983, 8.851], [10.084, 6.295, 0.318], [10.321, 0.56, 3.994], [3.114, 2.385, 9.704], [1.212, 8.511, 5.232], [7.239, 5.078, 0.547], [6.099, 8.801, 10.404], [0.186, 9.069, 9.719], [5.164, 3.731, 8.019], [3.203, 6.753, 6.942], [2.093, 3.919, 7.001], [6.873, 2.893, 5.92], [6.789, 8.8, 7.412], [2.336, 1.171, 1.854], [0.73, 3.657, 0.576], [3.471, 7.418, 3.894], [10.322, 3.675, 3.355], [2.691, 3.167, 4.02], [5.496, 6.709, 1.739]], "Li": [[0.429, 8.1, 2.375], [6.268, 2.363, 10.146], [8.187, 5.032, 5.541], [2.642, 0.929, 5.314], [1.597, 6.283, 9.268], [7.664, 10.284, 1.642], [4.915, 9.689, 2.368], [2.932, 9.699, 7.485], [5.005, 2.032, 3.303], [2.239, 5.554, 2.143], [9.748, 10.16, 6.878], [0.175, 5.881, 6.823], [8.757, 6.981, 8.756], [5.133, 0.766, 7.608], [7.032, 3.959, 3.455], [8.306, 4.594, 8.072]], "O": [[0.568, 0.82, 10.224], [2.422, 8.264, 6.471], [4.284, 3.85, 3.871], [4.605, 3.223, 9.586], [2.286, 2.768, 5.649], [3.078, 1.572, 3.33], [6.209, 0.433, 2.596], [10.356, 1.49, 7.253], [9.718, 6.789, 1.961], [8.976, 4.664, 3.804], [6.929, 2.115, 4.36], [4.011, 0.019, 6.194], [0.642, 0.71, 2.38], [1.914, 5.671, 7.477], [8.066, 1.681, 9.479], [1.412, 4.068, 3.194], [5.382, 8.408, 6.522], [10.526, 9.312, 0.872], [1.017, 5.365, 0.423], [1.886, 2.869, 8.532], [10.497, 7.359, 9.577], [8.154, 7.109, 4.54], [7.393, 9.916, 10.487], [6.991, 5.775, 2.217], [10.012, 3.26, 1.676], [6.347, 5.029, 8.376], [5.699, 5.976, 0.045], [8.654, 0.095, 3.772], [5.937, 2.393, 7.258], [10.503, 7.508, 5.729], [6.41, 10.279, 5.127], [5.987, 8.322, 1.445], [10.176, 3.191, 9.864], [0.606, 10.177, 5.083], [8.999, 0.946, 1.146], [9.464, 9.961, 8.865], [8.582, 5.657, 10.244], [7.303, 3.38, 0.74], [6.633, 7.7, 8.945], [8.773, 6.124, 6.992], [3.474, 0.743, 9.224], [1.924, 9.245, 9.381], [3.041, 10.414, 1.052], [1.785, 7.844, 3.704], [6.88, 10.404, 8.073], [10.219, 2.271, 4.601], [4.507, 9.114, 9.868], [3.978, 4.287, 6.868], [0.276, 4.015, 6.599], [3.959, 6.525, 2.465], [4.384, 8.916, 4.072], [3.856, 6.341, 5.282], [8.361, 8.678, 6.699], [4.205, 6.655, 8.424], [2.224, 2.586, 0.679], [6.407, 4.514, 5.381], [8.499, 3.199, 6.46]], "Si": [[8.018, 0.092, 9.211], [4.956, 9.565, 5.448], [8.917, 7.366, 5.942], [7.087, 0.54, 3.936], [10.029, 2.732, 6.23], [3.193, 10.0, 10.09], [10.435, 0.299, 0.974], [5.634, 6.334, 9.016]]}}, "run_times": ["melt and quench on the learned potential PET-MAD-S 1.6 (with VASP's single points, to correct its pressure), 6 runs (100 to 103 atoms): 6,308 to 7,014 s each on 4 vCPUs (AMD EPYC).", "r²SCAN+rVV10 relaxation in VASP, 6 runs (100 to 103 atoms): 211 to 345 s each on 16 vCPUs (AMD EPYC).", "r²SCAN response to a field in VASP, 4 runs (100 to 103 atoms): 522 to 887 s each on 16 vCPUs (AMD EPYC, Intel Xeon).", "r²SCAN+rVV10 force constants in VASP, 4 runs (100 to 103 atoms): 385 to 610 s each on 16 vCPUs (AMD EPYC, Intel Xeon).", "r²SCAN+rVV10 elastic constants in VASP, 6 runs (100 to 103 atoms): 539 to 919 s each on 16 vCPUs (AMD EPYC, Intel Xeon).", "HSE06 levels in VASP, 4 runs (100 to 103 atoms): 106 to 130 s each on 16 vCPUs (AMD EPYC).", "r²SCAN optical spectrum in VASP, 4 runs (100 to 103 atoms): 313 to 546 s each on 16 vCPUs (AMD EPYC, Intel Xeon)."]}